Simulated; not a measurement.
{"formula": "La3ZnAl3Ge2", "space_group": "P-62m", "property": "electric field gradients and quadrupole couplings", "method": {"name": "r²SCAN", "program": "dft", "known_error": "In our tests on 74 crystals, 83 quadrupole couplings of various elements lay typically 10% from the measured ones, and within 25% four times in five, though small ones can be far off."}, "notes": ["The gradients are for atoms at rest. Vzz is the tensor's principal value of largest size. A coupling is the size of eQVzz/h, for the isotope's tabulated quadrupole moment Q (Stone, IAEA, INDC(NDS)-0833, 2021)."], "caution": "Some of these results are doubtful; see the notes after them.", "values": {"sites": {"La": {"Vzz_1e21_V_per_m2": 7.72, "asymmetry": 0.06, "isotope": "139La", "quadrupole_coupling_size_MHz": 38.4, "highest_NQR_line_MHz": 8.23}, "Zn": {"Vzz_1e21_V_per_m2": -1.67, "asymmetry": 0.0, "isotope": "67Zn", "quadrupole_coupling_size_MHz": 4.93, "highest_NQR_line_MHz": 1.48}, "Al": {"Vzz_1e21_V_per_m2": 0.89, "asymmetry": 0.02, "Vzz_axis": "at right angles to c", "isotope": "27Al", "quadrupole_coupling_size_MHz": 3.16, "highest_NQR_line_MHz": 0.947}, "Ge": {"Vzz_1e21_V_per_m2": -12.7, "asymmetry": 0.0, "isotope": "73Ge", "quadrupole_coupling_size_MHz": 60.3, "highest_NQR_line_MHz": 10.0}}}, "structure": {"cell": {"a": 7.392, "c": 4.375}, "sites": [["La", "3f", 0.4027, 0, 0], ["Zn", "1a", 0, 0, 0], ["Al", "3g", 0.7724, 0, 0.5], ["Ge", "2d", "1/3", "2/3", 0.5]], "relaxed_in": "r²SCAN", "starting_structure": "a calculated one from the Alexandria database"}, "ground_state": {"method": "r²SCAN", "program": "dft", "energy_above_hull_meV_per_atom": 71, "magnetic_order": "none"}, "notes_on_the_results": {"notes": ["Among the atoms of Al, Vzz lies along 3 different directions.", "By Löwdin's projections, Al's p orbital along the axis of Vzz holds 0.68 electrons, and the two across it 0.79 each on average. These counts move charge from anions to cations, so they compare only between sites with like neighbours, and to about 0.03 electron. In our tests an imbalance of under 0.2 electron followed the gradient poorly.", "At La, Zn and Ge, a coarser mesh of k-points may change the gradient by up to a quarter, or by 0.04 × 10²¹ V/m² where it is small."]}, "run_times": {"this_property": ["r²SCAN single point with electric field gradients (9 atoms, 2,299 k-points): 33 s on 16 vCPUs (Intel Xeon).", "r²SCAN single point with electric field gradients (9 atoms, 1,215 k-points): 64 s on 4 vCPUs (Intel Xeon).", "r²SCAN single point (9 atoms, 539 k-points): 47 s on 4 vCPUs (Intel Xeon).", "Together these used 16 vCPU-minutes."]}}